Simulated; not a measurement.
{"formula": "In8Sn3", "space_group": "C2/m", "property": "Mössbauer parameters", "of": {"nucleus": "119Sn"}, "method": {"name": "r²SCAN", "program": "dft", "known_error": "In our tests its isomer shifts missed 27 measured ones by 0.12 mm/s on average, and its splittings were typically a quarter off, and too large for tin(II)."}, "notes": ["The parameters are for atoms at rest. Velocities are for the γ ray of 23.87 keV. The splitting has the sign of eQVzz, for the excited level's tabulated quadrupole moment Q of −132 mb (Stone, IAEA, INDC(NDS)-0833, 2021). A site's number counts its element's sites in the structure's order.", "The isomer shift is against CaSnO₃ or SnO₂, from the density at the nucleus by a straight line that is fitted to the measured shifts of 27 sites. How well it ranks similar crystals hasn't been tested.", "Spin–orbit coupling is left out, which can move the gradients at and beside In and Sn. In our tests it moved some heavy elements' by next to nothing, and Bi's in Bi₂Se₃ by over half.", "The remaining notes are on the crystal's structure and ground state.", "r²SCAN puts grey tin, the reference for Sn, about 0.1 eV per atom too far below white tin, the metal (against the real difference in Mehl et al., arXiv:2010.07168). So a metal's formation energy can be about 0.1 eV too high for each Sn atom, as our fit to measured intermetallics also finds, with a wide scatter. That changes its energy above the hull only where elemental Sn is a competing phase."], "caution": "The crystal's structure or ground state is in some doubt; see the notes after the results.", "values": {"sites": {"Sn1": {"isomer_shift_mm_per_s": 2.8, "quadrupole_splitting_mm_per_s": -0.49, "Vzz_1e21_V_per_m2": 5.81, "asymmetry": 0.36, "Vzz_axis": "along c"}, "Sn2": {"isomer_shift_mm_per_s": 2.81, "quadrupole_splitting_mm_per_s": -0.59, "Vzz_1e21_V_per_m2": 7.08, "asymmetry": 0.2, "Vzz_axis": "along c"}}, "mean_isomer_shift_mm_per_s": 2.81}, "structure": {"cell": {"a": 10.237, "b": 4.458, "c": 13.722, "beta": 110.04}, "sites": [["In", "4i", 0.1802, 0, 0.2735], ["In", "4i", 0.2713, 0, 0.9083], ["In", "4i", 0.3634, 0, 0.5426], ["In", "4i", 0.4544, 0, 0.1808], ["Sn", "2a", 0, 0, 0], ["Sn", "4i", 0.0909, 0, 0.6396]], "relaxed_in": "r²SCAN", "starting_structure": "a calculated one from the Alexandria database"}, "ground_state": {"method": "r²SCAN", "program": "dft", "energy_above_hull_meV_per_atom": 61, "magnetic_order": "none"}, "notes_on_the_results": {"notes": ["By Löwdin's projections, Sn1's valence shell holds 1.56 s and 2.29 p electrons, of which the p orbital along the axis of Vzz holds 0.72 electrons, and the two across it 0.79 each on average; Sn2's valence shell holds 1.57 s and 2.29 p electrons, of which the p orbital along the axis of Vzz holds 0.71 electrons, and the two across it 0.79 each on average. These counts move charge from anions to cations, so they compare only between sites with like neighbours, and to about 0.03 electron. In our tests an imbalance of under 0.2 electron followed the gradient poorly. In a few test crystals an s electron was worth about +3.6 mm/s of shift, and a p electron −0.4.", "The remaining notes are on the crystal's structure and ground state.", "The crystal's relaxation moved far from the starting structure."]}, "run_times": {"this_property": ["r²SCAN single point with electric field gradients, 2 runs (11 atoms): 15 s (400 k-points) and 23 s (735 k-points) on 16 vCPUs (AMD EPYC).", "r²SCAN single point (11 atoms, 400 k-points): 21 s on 16 vCPUs (AMD EPYC).", "Together these used 16 vCPU-minutes."]}}